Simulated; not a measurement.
{"formula": "HgCd2SeS2", "space_group": "Cmc2_1", "property": "point defect", "of": {"defect": "Tb on Hg's site"}, "method": {"name": "r²SCAN+rVV10 supercell at one k-point, searched from several starting structures in PBEsol, corrected for its size, and set against HSE06's band edges, with the 4f electrons of Tb held in the core, as many as Tb³⁺ has", "program": "VASP 6.6.1, with our DFT code for the band edges and the permittivity, and pydefect 0.10.1 for the correction", "known_error": "This sort of defect wasn't checked systematically, but donors' levels deeper than 0.1 eV were 0.4 eV from measured ones on average, and anion vacancies' 0.6 eV; any level at which the 4f shell of Tb gains or loses an electron is missing, and so is any charge that needs one; formation energies were 0.5 eV off for Schottky and Frenkel pairs, nearly all in halides, and a like calculation of neutral oxygen vacancies was 0.8 eV off."}, "notes": ["Charges from +1 to −1 were calculated, in a supercell of 48 atoms whose images lie 10.0 Å apart. There, at one mean-value k-point, away from Γ, VASP relaxed eleven defect structures with PBEsol, and then, with r²SCAN+rVV10, the best at each charge that the defect held. A relaxation stops, often at its first step in the second functional, once it is predicted to gain under 4 meV more in the first or 8 meV in the second, and that gain is counted. One that runs out of steps may have up to 50 meV left. The size correction (after Kumagai and Oba) uses a static permittivity of 11.2 to 13.3 by axis.", "Only the nearest neighbours are listed, so longer bonds may be left out.", "The remaining notes are on the crystal's structure and ground state.", "Without spin–orbit coupling, a narrow gap in r²SCAN+rVV10 of a compound of Sb, Te, Hg or Tl can be too wide as well as too narrow."], "caution": "Some of these results are doubtful; see the notes after them.", "values": {"host_band_gap_eV": 1.39, "stable_charges": [1, 0], "transition_levels": [{"charges": "+1/0", "above_valence_band_eV": 1.38, "below_conduction_band_eV": 0.01, "kind": "shallow donor"}], "formation_energy_with_fermi_level_at_valence_band_top_eV": {"+1": -0.05, "0": 1.33}, "formation_energy_with_fermi_level_in_mid_gap_eV": 0.65, "growth_for_these_energies": {"favours_the_defect": "most", "chemical_potentials_from_elements_at_0_K_eV": {"Tb": -5.18, "Hg": 0.0}, "in_equilibrium_with": ["the phases into which the crystal would decompose, in its place", "elemental Hg", "solid CdS from the Materials Project", "solid HgSe from the Materials Project", "solid CdSe from the Materials Project", "solid Tb₂S₃ from the Materials Project"]}}, "structure": {"cell": {"a": 12.623, "b": 7.278, "c": 6.87}, "sites": [["Hg", "4a", 0, 0.1774, 0], ["Cd", "8b", 0.1722, 0.3383, 0.4831], ["Se", "4a", 0, 0.1718, 0.6115], ["S", "8b", 0.1696, 0.3363, 0.114]], "relaxed_in": "r²SCAN+rVV10", "starting_structure": "a calculated one from the Alexandria database"}, "ground_state": {"method": "r²SCAN+rVV10", "program": "our DFT code", "energy_above_hull_meV_per_atom": 29, "magnetic_order": "none"}, "notes_on_the_results": {"notes": ["Aligned by the mean electrostatic potential, HSE06's valence-band top lies 0.32 eV below r²SCAN+rVV10's, and its conduction-band bottom 0.27 eV above r²SCAN+rVV10's, whose gap is 0.80 eV with the supercell's settings. These values leave out spin–orbit coupling, which narrows the ground state's gap by 0.03 eV. Unless it is said below, a deep level stays put while those edges move, so its depth changes by that edge's shift.", "The level (+1/0) is shallow: no deeper state of its electron was found by a search that began in PBEsol, and a hydrogen-like model with a calculated band mass of 0.11 free-electron masses binds it by roughly 0.011 eV.", "At a charge of +1, it has 2 S at 2.61 Å and 2 Se at 2.74 Å, where Hg had 2 S at 2.56 Å and 2 Se at 2.66 Å.", "These energies put the crystal 29 meV per atom above its competing phases of other formulas, which is within the functional's error, so it is taken as level with them, which narrows the chemical potentials' range or fixes them.", "The 4f electrons of Tb are held in the core, so any band edge, level or trapping that they would bring is left out. At a charge of −1 the extra electrons spread widely from each of the search's usual starting structures that settled in PBEsol, whose conduction band lies too low. So four distorted starting structures were relaxed again at a k-point where that band lies 0.90 eV higher. The lowest structure that kept those electrons localised was relaxed in r²SCAN+rVV10 at the usual k-point, and kept them there too.", "With the Fermi level at the valence-band top, the formation energy is 3.92 eV at a charge of −1. By these runs that charge is never stable, and in a larger cell the defect may not keep it.", "With the Fermi level less than 0.05 eV above the valence-band top its energy is below zero, so it would form until it had pushed the Fermi level back."]}, "run_times": {"this_property": ["Our DFT code, r²SCAN single point, 2 runs (12 atoms): 14 s (36 k-points) and 27 s (120 k-points) on 4 vCPUs (AMD EPYC).", "Our DFT code, r²SCAN single point with band energies (12 atoms, 72 k-points, bands at 84 k-points): 18 s on 16 vCPUs (AMD EPYC).", "Our DFT code, r²SCAN single point with band energies (12 atoms, 72 k-points, bands at 4 k-points): 24 s on 4 vCPUs (AMD EPYC).", "Our DFT code, HSE06 single point (12 atoms, 60 k-points): 1.8 min on 16 vCPUs (AMD EPYC).", "Our DFT code, r²SCAN single point with band energies (12 atoms, 64 k-points, bands at 4 k-points): 17 s on 4 vCPUs (AMD EPYC).", "Our DFT code, r²SCAN DFPT Γ-point phonons, permittivity and Born charges with their ground state (12 atoms, 72 k-points, further k-points of its own for the field's response): 1.8 min on 16 vCPUs (AMD EPYC).", "pydefect, finite-size charge corrections, 11 runs: 2 to 3 s each on 4 vCPUs (Intel Xeon), summing to 23 s.", "Its runs, timed or not, include those on the perfect crystal, and any on an element, but not those behind its hull of competing phases."]}}